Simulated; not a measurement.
{"formula": "MgSe", "space_group": "R3m", "property": "Bader charges", "method": {"name": "r²SCAN+rVV10, with Bader's analysis of the density", "program": "our DFT code", "known_error": "In our tests on over 100 crystals, our DFT code's and VASP's mean charges of an element differed by 0.01 e in the median, and by about 0.3 e at most, in perchlorates, where our DFT code's match a calculation with all the electrons."}, "notes": ["A Bader charge is not an oxidation state: in a salt it's usually smaller, and in an alloy it also counts how the atoms share the space.", "Our own script averages the atoms' charges, and gives any maximum of the density on a bond between two like atoms of a non-metal or metalloid to those atoms.", "The remaining notes are on the crystal's structure and ground state.", "The gap in r²SCAN+rVV10 is typically 20 to 30% too narrow, by our tests."], "values": {"mean_charges_e": {"Mg": 1.65, "Se": -1.65}, "mean_basin_volumes_Å3": {"Mg": 6.8, "Se": 45.3}}, "structure": {"cell": {"a": 4.202, "c": 30.66}, "sites": [["Mg", "3a", 0, 0, 0], ["Mg", "3a", 0, 0, 0.2218], ["Mg", "3a", 0, 0, 0.4443], ["Se", "3a", 0, 0, 0.0838], ["Se", "3a", 0, 0, 0.3058], ["Se", "3a", 0, 0, 0.5281]], "relaxed_in": "r²SCAN+rVV10", "starting_structure": "a calculated one from the Alexandria database"}, "ground_state": {"method": "r²SCAN+rVV10", "program": "our DFT code", "energy_above_hull_meV_per_atom": 20, "magnetic_order": "none"}, "notes_on_the_results": {"notes": ["The remaining notes are on the crystal's structure and ground state.", "The crystal lies 20 meV per atom above another structure of this formula, a measured one (COD 9008673) in space group Fm-3m."]}, "run_times": {"this_property": ["Our DFT code, r²SCAN+rVV10 single point with Bader charges (6 atoms, 338 k-points): 14 s on 4 vCPUs (AMD EPYC)."]}}